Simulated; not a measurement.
{"film": "amorphous In–Ti oxide (In:Ti = 5:1)", "defect": "one H in an oxygen vacancy", "series": "Single H atoms in oxygen vacancies in amorphous In–Ti oxide (In:Ti = 5:1), from site to site", "method": "Plane-wave PAW DFT in our DFT code, at the one k-point (¼, ¼, ¼) and at the film's own fixed lattice. r²SCAN found the structures, with the middle of a smooth cutoff at 330 eV in the searches and then at 540 eV. HSE06, DD-PBE0 and HISS are single points at those structures, at 510 eV. DD-PBE0 has 1/ε∞ = 0.24 of exact exchange, by the film's calculated ε∞, and HISS is a double range-separated hybrid. An even number of electrons was relaxed without spin, and then tested for a lower magnetic state in r²SCAN, but in the hybrids' single points only at saddles with a narrow gap, and where Ti has about a fifth or more of r²SCAN's highest filled level. \"HSE06, relaxed\" is no single point, but has each structure converged again in HSE06. At each charge DFT relaxed starting structures about the site, and for a full shell that stayed there a learned potential proposed more. The lowest form at the site was taken, which needn't be the lowest in the cell. Where hops were searched, it then settled, step by step, into any lower minimum that it reaches with its electrons kept, either over less than 0.2 eV or, if that minimum is no hop away, by a way no higher than its lowest hop. Values are for the settled form unless they say otherwise. No search was made for single electrons on one or two Ti ions, which r²SCAN may not hold. Only forms with the H on metal were searched, and a hydroxyl beside trapped electrons may lie lower, as one did by 1.1 eV in r²SCAN in a cell of amorphous SnO₂. Further electrons count as the defect's if a metal within 4.2 Å of the H has a good share of them, so their trap may be a new bond beside it. Some starts at −1 moved metals, an O or the H by 1 to 3 Å to make room for one, and how fast such a form arises is unknown. The learned potential followed up only the first round of those starts, and only where that gave a new or lower form. A formation energy has the Fermi level at the conduction edge, counts O from ½O₂ and H from ½H₂ at rest, and has Kumagai and Oba's correction for a charge's images. A level (q/q′) is the Fermi level at which those charges tie. Levels are counted from the same method's conduction edge in the perfect cell, with its atoms at rest, so a negative one is in the gap and a positive one in the band. That edge is at Γ, from a 2×2×2 mesh. Electrons that spread over more than a quarter of the atoms are the band's, and give no value. Atoms' shares and charges, lengths and harmonic wavenumbers are r²SCAN's. A free energy adds the ideal gas and three modes for each atom that comes or goes, and no other change in the film's vibrations or edges. To see whether the glass itself had relaxed, each full shell's form was undone, with any missing O put back in the best of up to 25 holes. A form one hop away wasn't, and may include such a gain. It's the end of one of the lowest few hops, and others may end lower. A metal counts as bonded to O and to H within 2.65 and 2.45 Å for In and 2.55 and 2.3 Å for Ti. A bond to O is broken or made if it passes that by 0.15 Å on both sides. Coordinates are in Å from the O, the vacant site, the H or the middle of two H.", "film's_making": "The film is modelled by 6 cubic and periodic cells of 155 atoms, with no surface and no hydrogen of their own. They're fully oxidised (In at +3, Ti at +4), so no cation dopes them, and they have no carriers. A learned potential cooled each from a melt, at 30 K/ps from 1,900 to 700 K, at no pressure. Its cations began mixed at random, and cells so small can't show whether they would separate. 1 more of this film's cells was dropped for beginning to crystallise. r²SCAN relaxed the cells to zero pressure, though a cube keeps a shear stress, mostly of 1 to 2 GPa, and aged them: it put a vacancy (neutral, and +2) or a proton at each O, or a hydride beside each metal atom, relaxed, undid that and relaxed again, and kept forms that were over 0.04 eV lower with no O–O or metal–metal bond. A wider search can still find lower ones. A sputtered or ALD film isn't made so, and its structure may differ.", "known_errors": "A random sample of defects was repeated, across some tens of amorphous oxides of In or Sn with various other cations. At the same structures, 34 r²SCAN levels differed in VASP by 0.03 eV, and 70 formation energies by 0.05 (root mean squares; 2 and 4% of the gap). From each method's conduction edge, 136 levels lay on average 0.53 eV higher in r²SCAN than in the RPA with G₀W₀'s edge, and 0.38 higher in HSE06 (20 and 14% of G₀W₀'s gap). DD-PBE0's and HISS's differed from the RPA's by 2 and 4% of it (root mean squares), though their gaps are 19 and 23% wider. None of those was a one-electron level, or that of a hydroxyl's own search. The following tests are of the same methods in amorphous In–Ga–Zn oxides, and not in this film. At 34 sites r²SCAN's search was repeated with twice the effort and another seed. Of their 60 forms, 49 kept their energy within 0.05 eV. Seven came out lower, by up to 0.4 eV (about 30% of r²SCAN's gap), and four higher, by up to 0.75. Forms in five compositions were relaxed again in cells eight times as large, in r²SCAN at the lower cutoff and with no new search. Some bare vacancies then gave their electrons to the band, and fell by 0.4 to 1.5 eV (30% of r²SCAN's gap or more), so the small cell can hold forms that a film wouldn't. They were all three neutral ones whose filled level lay within 0.3 eV of the conduction edge, three of 13 from there to 0.7, and seven of nine at +1 within 0.6, but none of 13 deeper forms. With electrons kept at the defect, 39 levels moved by 0.05 eV (root mean square; 4% of that gap), and 81 formation energies by 0.06, but 20 others, in which more than five atoms move over 0.5 Å, by 0.18 (15%). Those tests were made before starts that rearrange the film were added at −1. With about twice the starts, that form's energy then stayed within 0.05 eV at 11 of 16 sites, fell at two, by up to 0.7 eV (about half of r²SCAN's gap), and rose at three, by up to 0.5. In cells eight times as large, 20 forms with two electrons trapped beside one H were relaxed again too. Five of the nine whose filled level lay over r²SCAN's conduction edge or within 0.3 eV of it gave them to the band, but none of 11 deeper ones. With their electrons kept, their levels moved by 0.05 eV (root mean square; 3% of r²SCAN's gap).", "lab_check": "Nothing that this method gives for defects in this film has been checked against measurements. Against six measured amorphous oxides with Sn or Mg, HSE06's gaps were on average 31% too narrow, and HISS's and DD-PBE0's 12 and 15% off (root mean squares). What follows is of the same method in oxides of In, Ga and Zn alone. We found no measured thermodynamic level or formation energy of this defect in an amorphous film, so those and their trends with composition are unchecked. In crystalline ZnO, r²SCAN makes H on an O site a shallow donor, as is observed. Five of hydrogen's harmonic wavenumbers in crystalline ZnO and In₂O₃ were 5.3% from measured ones in r²SCAN (root mean square, with the stretches' anharmonicity taken out), which just misses our bar of 5%. This defect's two were 8% low and 5% high. HSE06's gap of amorphous InGaZnO₄ is 21% under measured ones, and DD-PBE0's and HISS's are 8 to 9% over.", "cell": {"atoms": "In50 Ti10 O95", "side_Å": 12.55, "film's_density_g/cm³": 6.37}, "site": "cell 3, site 111 (In3Ti), an O that was chosen at random, apart from its cell's others", "that_O_in_the_perfect_film": {"its_metals_(and_how_many_O_each_has)": "Ti at 2.03 Å (5 O), In at 2.18 Å (6 O), In at 2.22 Å (6 O), In at 2.33 Å (6 O)", "Bader_charge_e": -1.3, "electron's_potential_energy_over_the_mean_at_O_eV": 0.08, "atoms_within_3.5_Å_xyz": "O 0.00 0.00 0.00; Ti -1.69 -1.10 -0.21; In 1.32 -1.67 -0.46; In -1.11 1.92 -0.04; In 1.16 0.64 1.91; O -0.43 -2.52 0.62; O -2.65 0.31 0.35; O 2.28 -1.04 1.32; O -1.72 -1.15 -2.03; O -1.59 1.47 -2.06; O -0.28 2.31 1.93; O -0.21 -0.55 3.06; O 2.31 2.18 0.92; O 0.75 0.42 -3.20; O 0.35 3.35 -0.59; Ti -1.00 0.13 -3.35"}, "cell's_gap_eV": {"r²SCAN": 1.79, "HSE06": 2.72, "DD-PBE0": 3.33, "HISS": 3.63, "HSE06, relaxed": 2.74}, "calculated_static_permittivity_in_the_correction": 18.1, "charges": [{"charge": "+1", "starting_structures": "27", "hydrogen_is": "H on metal", "hydrogen": [{"nearest_O_Å": 2.649, "its_metals": "In at 1.86 Å (5 O)", "Bader_charge_e": -0.49}], "from_the_chosen_site_Å": 0.49, "film's_change": {"furthest_move": "O by 0.51 Å", "move_over_0.5_Å": "1 O", "bonds_broken": "1 Ti–O", "bonds_made": "1 In–O"}, "atoms_within_3.5_Å_xyz": "H 0.00 0.00 0.00; In 1.09 -1.50 -0.09; Ti -2.06 -1.17 0.19; In -1.35 2.13 0.40; O -0.71 -2.34 1.02; O -1.49 1.59 -1.63; O -2.61 0.43 0.78; O -1.97 -1.05 -1.62; O 2.03 -0.86 1.72; In 1.08 0.81 2.50; O 0.61 0.47 -2.85; Ti -1.15 0.20 -2.93; O 2.72 -1.31 -1.48; O -0.45 2.37 2.36; O -0.44 -0.40 3.37; O 2.10 2.35 1.39; O 0.46 -2.71 -2.14; O 2.60 1.80 -1.48", "H's_wavenumbers_cm⁻¹": [1350, 709, 610], "formation_energy_eV": {"r²SCAN": 3.3, "HSE06": 3.21, "DD-PBE0": 3.49, "HISS": 3.82, "HSE06, relaxed": 3.23}, "of_which_the_images'_correction_in_r²SCAN_eV": 0.06, "to_add_for_a_free_energy_eV": {"for its H, against 0.05 bar of H₂": {"100 °C": 0.28, "250 °C": 0.4}, "note": "Those two gases can't be in equilibrium together. In H₂, water sets a far lower potential for O, which wasn't calculated."}}, {"charge": "0", "starting_structures": "8, of which 5 gave electrons to the conduction band", "hydrogen_is": "H on metal", "hydrogen": [{"nearest_O_Å": 2.567, "its_metals": "In at 1.83 Å (5 O), Ti at 2.22 Å (4 O)", "Bader_charge_e": -0.49}], "trapped_electrons": {"of_the_highest_filled_level": "In with 4 O has 23% (and gains 0.38 e), In with 5 O has 13% (and gains 0.25 e)", "closest_of_those_metals": "In–In at 3.05 Å, against 3.45 in the perfect film"}, "from_the_chosen_site_Å": 0.6, "film's_change": {"furthest_move": "O by 1.88 Å", "move_over_0.5_Å": "5 O and 1 In", "bonds_broken": "5 In–O and 1 Ti–O", "bonds_made": "4 In–O"}, "trapped_electrons'_Kohn–Sham_level_eV": {"r²SCAN": -0.64, "HSE06": -1.17, "DD-PBE0": -1.77, "HISS": -1.75}, "formation_energy_eV": {"r²SCAN": 5.26, "HSE06": 5.18, "DD-PBE0": 5.16, "HISS": 5.67}}, {"charge": "−1", "starting_structures": "87, of which 50 gave electrons to the conduction band, 2 went to another place or bonding and 6 trapped their charge elsewhere in the film", "hydrogen_is": "H on metal", "hydrogen": [{"nearest_O_Å": 2.551, "its_metals": "In at 1.84 Å (5 O), Ti at 2.27 Å (4 O)", "Bader_charge_e": -0.49}], "trapped_electrons": {"of_the_highest_filled_level": "In with 4 O has 22% (and gains 0.66 e), In with 5 O has 14% (and gains 0.46 e)", "closest_of_those_metals": "In–In at 2.79 Å, against 3.45 in the perfect film"}, "from_the_chosen_site_Å": 0.63, "film's_change": {"furthest_move": "O by 2.07 Å", "move_over_0.5_Å": "5 O and 2 In", "bonds_broken": "5 In–O and 1 Ti–O", "bonds_made": "4 In–O"}, "atoms_within_3.5_Å_xyz": "H 0.00 0.00 0.00; In 1.18 -1.41 -0.07; Ti -1.96 -1.12 0.29; In -1.16 2.10 0.67; O -1.28 1.69 -1.42; O -0.61 -2.17 1.23; O -1.92 -0.97 -1.53; O -2.55 0.44 0.91; O 2.30 -0.61 1.49; O 0.76 0.49 -2.68; Ti -1.01 0.25 -2.73; O -0.41 1.74 2.62; In 1.50 0.79 2.74; O 0.63 -2.60 -2.00; O 2.88 -1.26 -1.39", "H's_wavenumbers_cm⁻¹": [1414, 778, 645], "trapped_electrons'_Kohn–Sham_level_eV": {"r²SCAN": -0.77, "HSE06": -1.34, "DD-PBE0": -1.95, "HISS": -1.9, "HSE06, relaxed": -1.48}, "formation_energy_eV": {"r²SCAN": 4.89, "HSE06": 4.53, "DD-PBE0": 4.23, "HISS": 4.6, "HSE06, relaxed": 4.48}, "of_which_the_images'_correction_in_r²SCAN_eV": 0.05, "to_add_for_a_free_energy_eV": {"note": "Those two gases can't be in equilibrium together. In H₂, water sets a far lower potential for O, which wasn't calculated."}}], "level_(+1/−1)_from_the_conduction_edge_eV": {"r²SCAN": 0.8, "HSE06": 0.66, "DD-PBE0": 0.37, "HISS": 0.39, "HSE06, relaxed": 0.63}, "stable_charge_at_the_conduction_edge,_before_any_hop": {"r²SCAN": "+1", "HSE06": "+1", "DD-PBE0": "+1", "HISS": "+1", "HSE06, relaxed": "+1"}, "those_methods_agree_on_it": true, "formation_energy_of_this_site's_vacancy_with_no_H,_before_any_settling_elsewhere,_by_charge_eV": {"+2": {"r²SCAN": 3.41, "HSE06": 3.43, "DD-PBE0": 4.01, "HISS": 4.49}, "0": {"r²SCAN": 4.14, "HSE06": 3.91, "DD-PBE0": 3.92, "HISS": 4.43, "HSE06, relaxed": 3.89}}, "energy_of_filling_it_from_H₂,_for_each_H,_with_electrons_at_the_conduction_edge_eV": {"from charge 0 to +1": {"r²SCAN": -0.84, "HSE06": -0.7, "DD-PBE0": -0.43, "HISS": -0.62, "HSE06, relaxed": -0.66}, "from charge +2 to +1": {"r²SCAN": -0.11, "HSE06": -0.23, "DD-PBE0": -0.52, "HISS": -0.68}}, "notes": ["At charge 0, relaxing in HSE06 led to another structure, with a move of 1.2 Å, so that has no value.", "At charge −1, a start whose charge was trapped further off, and so doesn't count as this defect's, lay 0.2 eV lower in the search."], "note_on_the_runs": "A run of rough relaxations has up to four, with the time of all and the steps of the longest.", "run_times": ["rough r²SCAN relaxations of a search, in our DFT code, 64 runs (155 atoms): 77 to 2,644 s each on 4 vCPUs (AMD EPYC, AMD EPYC 9755, Intel Xeon).", "relaxations with a learned potential, and not DFT, 2 runs (155 atoms): 7 to 9 s each on one shared H100.", "r²SCAN relaxation and single point, in our DFT code, 8 runs (155 atoms): 310 to 763 s each on 8 vCPUs (AMD EPYC, AMD EPYC 9755, Intel Xeon).", "single points in HSE06, DD-PBE0, HISS, with the search for lower states, in our DFT code, 4 runs (155 atoms): 44 to 179 s each on one H100.", "HSE06 relaxation and single point, in our DFT code, 4 runs (155 atoms): 21 to 68 s each on one H100.", "single points in HSE06, DD-PBE0, HISS, with the search for lower states, in our DFT code, 2 runs (155 atoms): 811 to 7,147 s each on 16 vCPUs (Intel Xeon).", "HSE06 relaxation and single point, in our DFT code, 2 runs (155 atoms): 526 to 2,566 s each on 16 vCPUs (Intel Xeon).", "r²SCAN force constants by finite differences, in our DFT code, 3 runs (155 atoms): 188 to 338 s each on 8 vCPUs (AMD EPYC, AMD EPYC 9755, Intel Xeon).", "the molecule O₂ in each method, in our DFT code (2 atoms): 331 s on 8 vCPUs (AMD EPYC 9755).", "the molecule H₂ in each method, in our DFT code (2 atoms): 312 s on 8 vCPUs (Intel Xeon).", "single points in r²SCAN, HSE06, DD-PBE0, HISS, with the search for lower states, in our DFT code (155 atoms): 117 s on one H100.", "single points in HSE06, with the search for lower states, in our DFT code (155 atoms): 35 s on one H100."]}